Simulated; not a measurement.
{"formula": "CaIrGe3", "space_group": "I4mm", "property": "relaxed structure and formation energy", "method": {"name": "r²SCAN", "program": "dft", "known_error": "On alloys and other crystals with few anions or none in our tests, it missed measured formation enthalpies by 0.05 eV per atom and volumes by 1.5% on average. Its competing phases and elements may have used any of our builds. Put on one zero, their energies agreed within 0.13 meV per atom in nine of ten, but about one magnetic run in fifty ended in another state."}, "notes": ["A learned potential took the relaxation's first steps, and DFT finished it. No distortion of lower symmetry was looked for, except any that an order of spins or orbitals brings, so the crystal may be unstable against one.", "The values with spin–orbit coupling rest on a further run, with no atom moved. All the others leave it out.", "The hull is built from a list of measured and predicted phases of these elements, in the same method. Most of those were relaxed by a learned potential and then loosely by DFT, which in a few left the potential's cell as it was.", "In our tests the cohesive energies of 22 transition metals missed by 0.4 eV per atom on average, and a compound carries its elements' errors in proportion.", "The states at the Fermi level are averaged over about 0.1 eV.", "A label such as Ge1 counts that element's sites, in the structure's order.", "The formation energy is relative to fcc Ca, fcc Ir and diamond Ge.", "Our list of phases has no other structure of this formula, so none was compared."], "structure": {"cell": {"a": 4.413, "c": 10.004}, "sites": [["Ca", "2a", 0, 0, 0], ["Ir", "2a", 0, 0, 0.3511], ["Ge", "2a", 0, 0, 0.5877], ["Ge", "4b", 0, 0.5, 0.245]], "relaxed_in": "r²SCAN", "before_relaxation": {"source": "a calculated one, made by putting other elements into a structure from the Materials Project or the Crystallography Open Database and relaxing it with the learned potential PET-OMat", "space_group": "I4mm", "cell": {"a": 4.456, "c": 10.101}, "sites": [["Ca", "2a", 0, 0, 0], ["Ir", "2a", 0, 0, 0.3498], ["Ge", "2a", 0, 0, 0.5877], ["Ge", "4b", 0, 0.5, 0.245]]}}, "values": {"formation_energy_eV_per_atom": -0.535, "energy_above_hull_meV_per_atom": 1, "cohesive_energy_eV_per_atom": 4.7, "band_gap_eV": 0.0, "states_at_fermi_level_per_eV_per_atom": 0.32, "unenhanced_sommerfeld_coefficient_mJ_per_K2_per_mol_of_atoms": 0.75, "density_g_per_cm3": 7.67, "volume_Å3_per_atom": 19.48, "magnetic_order": "none", "formation_energy_with_spin_orbit_eV_per_atom": -0.529, "band_gap_with_spin_orbit_eV": 0.0, "states_at_fermi_level_with_spin_orbit_per_eV_per_atom": 0.33, "dimensions_of_bonding": 3, "is_polar": true, "nearest_neighbours_Å": {"Ir–Ge": 2.37, "Ca–Ge": 3.24}, "neighbours": {"Ca": "12 Ge (4 at 3.24, 4 at 3.30 and 4 at 3.37 Å) and 5 Ir (4 at 3.46 and 1 at 3.51 Å)", "Ir": "5 Ge (1 at 2.37 and 4 at 2.45 Å) and 5 Ca (4 at 3.46 and 1 at 3.51 Å)", "Ge1": "1 Ir at 2.37 Å, 4 Ge at 2.71 Å and 4 Ca at 3.24 Å", "Ge2": "2 Ir at 2.45 Å (129° apart), 2 Ge at 2.71 Å and 4 Ca (2 at 3.30 and 2 at 3.37 Å) [4 more Ge at 3.12 Å]"}, "lowest_mixture_of_other_formulas": [{"formula": "CaIr2Ge2", "space_group": "I4/mmm", "share_of_atoms": 0.5, "formation_energy_eV_per_atom": -0.736, "structure_is_from": "the Materials Project"}, {"formula": "CaGe2", "space_group": "R-3m", "share_of_atoms": 0.3, "formation_energy_eV_per_atom": -0.56, "structure_is_from": "the Materials Project"}, {"formula": "Ge", "share_of_atoms": 0.2}], "energy_above_that_mixture_meV_per_atom": 1}, "notes_on_the_results": {"notes": ["The relaxed crystal is itself among the listed phases, one built by analogy with a form of SrIrGe₃.", "No lower state came from starting with parallel or opposed spins."]}, "run_times": {"relaxation_and_ground_state": ["r²SCAN single point, 10 runs: from 7 s (5 atoms, 400 k-points, spin-polarised, light settings) to 25 s (10 atoms, 216 k-points, spin-polarised, light settings) on 4 vCPUs (AMD EPYC), summing to 1.8 min.", "r²SCAN single point (10 atoms, 256 k-points, spin-polarised, light settings): 11 s on 16 vCPUs (AMD EPYC).", "r²SCAN relaxation (5 atoms, 400 k-points, 5 steps): 15 s on 4 vCPUs (AMD EPYC).", "r²SCAN single point with band energies (5 atoms, 512 k-points, bands at 199 k-points): 21 s on 4 vCPUs (AMD EPYC).", "r²SCAN single point with density of states (5 atoms, 243 k-points, 1,944-point k-mesh for the density of states): 16 s on 4 vCPUs (AMD EPYC).", "r²SCAN+SOC single point with density of states (5 atoms, 243 k-points, 1,944-point k-mesh for the density of states): 15 s on 16 vCPUs (AMD EPYC).", "Together these used 17 vCPU-minutes."]}}